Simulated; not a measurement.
{"formula": "Y6Sn2BiSe3", "space_group": "C2/m", "property": "Mössbauer parameters", "of": {"nucleus": "119Sn"}, "method": {"name": "r²SCAN+rVV10", "program": "dft", "known_error": "In our tests its isomer shifts missed 27 measured ones by 0.12 mm/s on average, and its splittings were typically a quarter off, and too large for tin(II)."}, "notes": ["The parameters are for atoms at rest. Velocities are for the γ ray of 23.87 keV. The splitting has the sign of eQVzz, for the excited level's tabulated quadrupole moment Q of −132 mb (Stone, IAEA, INDC(NDS)-0833, 2021).", "The isomer shift is against CaSnO₃ or SnO₂, from the density at the nucleus by a straight line that is fitted to the measured shifts of 27 sites. How well it ranks similar crystals hasn't been tested.", "Spin–orbit coupling is left out, which can move the gradients at and beside Sn and Bi. In our tests it moved some heavy elements' by next to nothing, and Bi's in Bi₂Se₃ by over half."], "values": {"sites": {"Sn": {"isomer_shift_mm_per_s": 1.88, "quadrupole_splitting_mm_per_s": 0.04, "Vzz_1e21_V_per_m2": -0.5, "asymmetry": 0.38, "Vzz_axis": "at 26° to its shortest bond (to Y)"}}}, "structure": {"cell": {"a": 18.509, "b": 4.254, "c": 8.491, "beta": 102.83}, "sites": [["Y", "4i", 0.1662, 0, 0.5858], ["Y", "4i", 0.1705, 0, 0.085], ["Y", "4i", 0.4991, 0, 0.7401], ["Sn", "4i", 0.3333, 0, 0.6665], ["Bi", "2a", 0, 0, 0], ["Se", "2c", 0, 0, 0.5], ["Se", "4i", 0.335, 0, 0.1661]], "relaxed_in": "r²SCAN+rVV10", "starting_structure": "a calculated one from the Alexandria database"}, "ground_state": {"method": "r²SCAN+rVV10", "program": "dft", "energy_above_hull_meV_per_atom": 32, "magnetic_order": "none"}, "notes_on_the_results": {"notes": ["At Sn, a coarser mesh of k-points changes the quadrupole splitting by 0.01 mm/s.", "By Löwdin's projections, Sn's valence shell holds 1.36 s and 3.37 p electrons, of which the p orbital along the axis of Vzz holds 1.11 electrons, and the two across it 1.13 each on average. These counts move charge from anions to cations, so they compare only between sites with like neighbours, and to about 0.03 electron. In our tests an imbalance of under 0.2 electron followed the gradient poorly. In a few test crystals an s electron was worth about +3.6 mm/s of shift, and a p electron −0.4."]}, "run_times": {"this_property": ["r²SCAN+rVV10 single point with electric field gradients, 2 runs (12 atoms): 20 s (288 k-points) and 34 s (648 k-points) on 16 vCPUs (AMD EPYC).", "r²SCAN+rVV10 single point (12 atoms, 288 k-points): 24 s on 16 vCPUs (AMD EPYC).", "Together these used 21 vCPU-minutes."]}}